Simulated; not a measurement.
{"formula": "Y10Ga3Bi3", "space_group": "P-62m", "property": "plasma frequency and Fermi velocity", "method": {"name": "r²SCAN", "program": "The DFT code and BoltzTraP2 26.3.1", "known_error": "In our tests on 28 metals, its plasma frequencies missed the measured ones by 13% in the median and were mostly too high, most of all in the magnets Fe and FeSn, at 1.7 and 2.6 times the measured."}, "notes": ["BoltzTraP2 interpolated the bands from 1911 irreducible k-points. The sums over the Fermi surface are at 300 K, without spin–orbit coupling. The plasma frequency is Drude's, unscreened. All electrons are taken to have one mean free path λ, which isn't calculated. Correlations that make electrons heavier are left out.", "These are the figures of the magnetic order that is given, and can change much with that order."], "caution": "The crystal's structure or ground state is in some doubt; see the notes after the results.", "structure": {"cell": {"a": 8.835, "c": 6.586}, "sites": [["Y", "3f", 0.2401, 0, 0], ["Y", "3g", 0.7621, 0, 0.5], ["Y", "4h", "1/3", "2/3", 0.2358], ["Ga", "3f", 0.6077, 0, 0], ["Bi", "3g", 0.3979, 0, 0.5]], "relaxed_in": "r²SCAN", "starting_structure": "a calculated one from the Alexandria database"}, "values": {"plasma_frequency_eV": 1.47, "rms_fermi_velocity_1e5_m_per_s": 2.25, "resistivity_times_mean_free_path_1e-16_ohm_m2": 55.4, "lowest_plasma_frequency_eV": 1.24, "highest_plasma_frequency_eV": 1.58, "resistivity_times_mean_free_path_along_best_axis_1e-16_ohm_m2": 52.4, "resistivity_times_mean_free_path_along_worst_axis_1e-16_ohm_m2": 62.7, "spin_polarisation_of_current_percent": 23}, "ground_state": {"method": "r²SCAN", "program": "dft", "energy_above_hull_meV_per_atom": 18, "magnetic_order": "ferromagnetic", "kind_of_order_is_decided_in_this_method": false}, "notes_on_the_results": {"notes": ["The plasma frequency is 1.58 eV in the ab plane and 1.24 along c, with a root mean square of 1.47.", "The resistivity times λ is 52.4 × 10⁻¹⁶ Ω m² in the ab plane and 62.7 along c, with a harmonic mean of 55.4.", "The mean plasma frequency is 1.15 eV for the majority spin and 0.92 eV for the minority spin, which add in squares. In these sums the two spins have 0.20 and 0.26 states per eV and atom, with root-mean-square velocities of 2.67 and 1.87 × 10⁵ m/s. With one relaxation time, the current's spin polarisation is 23%, in favour of the majority spin.", "The remaining notes are on the crystal's structure and ground state.", "The magnetic order is undecided, since the lowest states are too close to rank with confidence. DFT often gives a metal weak moments that the real one lacks, so this one's may not be real."]}, "run_times": {"this_property": ["r²SCAN single point with band energies, 13 runs (16 atoms, 288 k-points, spin-polarised): from 51 s (bands at 24 k-points) to 3.7 min (bands at 720 k-points) on 16 vCPUs (AMD EPYC), summing to 32 min.", "BoltzTraP2, band interpolation and Boltzmann transport, 6 runs (16 atoms, 16 bands): from 3 s (24 irreducible k-points) to 50 s (1,911 irreducible k-points) on 4 vCPUs, summing to 75 s.", "Together these used 8.7 vCPU-hours."]}}